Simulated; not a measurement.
{"material": "amorphous Ta₀.₈La₀.₂O₂.₃ on Ge", "family": "amorphous insulators on silicon, germanium and other cubic channels", "design": {"channel": "Ge", "host": "Ta", "guest": "La", "share": 0.2, "nitrogen": 0}, "what": "one cell of amorphous Ta₀.₈La₀.₂O₂.₃", "formula": "La6Ta24O69", "method": "Quenched from the melt with the learned potential PET-MAD, which also gave the vibrations, and relaxed with its cell in r²SCAN (our DFT code). The gap with vibrations is from one snapshot, so its difference from the gap at rest is noisy. A gap is at Γ. It passes over one filled level for every 20 anions, and up to as many empty ones that are spread over fewer than ten atoms. The optical permittivity is from r²SCAN in VASP.", "check_against_measurements": {"summary": "This method failed its check, against internal photoemission from one group on 12 channels and photoemission from seven groups on silicon. Between channels, a change in the insulator's conduction edge over the channel's valence edge was 0.68 eV off (root mean square), where 0.5 was allowed and predicting no change gives 0.70. A change of insulator was 0.69 eV off for electrons, against 0.64, and 0.87 for holes, against 0.92. Without silica, both were about twice as far off as predicting no change. Against internal photoemission, the conduction edges of insulators other than silica lay 0.5 eV too low on silicon, on average, and 0.5 eV too high on germanium. Barriers for holes were 0.7 eV too high on average, and Al₂O₃'s and HfO₂'s on silicon 0.9 to 2.3 eV too high. Nine of the alloy channels weren't compared, SiGe among them. The channel's gap, which the barrier for electrons subtracts, is unchecked, as are the density, the permittivity and the bonds.", "properties": {}}, "caveats": ["By our own rule, a cell is partly crystallised if its cations' strongest Bragg peak is over half a perfect crystal's. Glassy ones have 0.15 to 0.4 of it, and some lie between.", "The hybrid's gaps of these glasses can miss those of real films by about 2 eV either way. Silica's is 9.9 eV against a measured 8.9 (Afanas'ev and Stesmans, 2000)."], "quench_ps": 14.1, "partly_crystallised": false, "density_g_cm3": 6.784, "optical_permittivity_zz": 3.8, "gap_ev": {"r2scan": 4.102, "hse06": 5.153, "dielectric_dependent_pbe0": 6.04, "dielectric_dependent_pbe0_with_vibrations": 5.913}, "cations": {"La": {"anions_around": 8.0, "median_bond_angstrom": 2.554}, "Ta": {"anions_around": 5.583, "median_bond_angstrom": 1.943}}, "largest_force_left_ev_angstrom": 0.058, "structure_from_learned_potential": {"lattice_angstrom": [[11.572, 0.0, 0.0], [0.0, 11.572, 0.0], [0.0, 0.0, 11.572]], "sites_fractional": [["O", 0.082, 0.8604, 0.3277], ["Ta", 0.3364, 0.9765, 0.2887], ["O", 0.7971, 0.5468, 0.4594], ["O", 0.8304, 0.9667, 0.9371], ["Ta", 0.4333, 0.5794, 0.0378], ["O", 0.7826, 0.7447, 0.1468], ["O", 0.4081, 0.1885, 0.0847], ["Ta", 0.7772, 0.648, 0.7643], ["O", 0.2862, 0.1049, 0.3753], ["O", 0.6146, 0.5888, 0.0457], ["Ta", 0.9169, 0.6589, 0.4663], ["O", 0.1948, 0.4229, 0.5668], ["O", 0.831, 0.5003, 0.8285], ["O", 0.9038, 0.7056, 0.8671], ["O", 0.798, 0.4502, 0.2533], ["Ta", 0.9472, 0.0846, 0.6426], ["Ta", 0.2167, 0.5754, 0.5852], ["Ta", 0.4589, 0.301, 0.2005], ["O", 0.6233, 0.5984, 0.7472], ["Ta", 0.7467, 0.2923, 0.1737], ["O", 0.7904, 0.0933, 0.7374], ["O", 0.059, 0.851, 0.8962], ["O", 0.0234, 0.1073, 0.315], ["La", 0.1104, 0.6364, 0.9119], ["O", 0.3203, 0.821, 0.3168], ["O", 0.4502, 0.4178, 0.0765], ["O", 0.8878, 0.5447, 0.0726], ["O", 0.6197, 0.1175, 0.5239], ["O", 0.7931, 0.2097, 0.3199], ["O", 0.5286, 0.9951, 0.7157], ["O", 0.3143, 0.3363, 0.2501], ["O", 0.6052, 0.3821, 0.2558], ["La", 0.6831, 0.9202, 0.607], ["O", 0.6551, 0.9628, 0.1036], ["O", 0.3702, 0.8152, 0.7564], ["O", 0.2107, 0.2514, 0.8695], ["O", 0.9629, 0.6122, 0.3094], ["O", 0.0479, 0.0121, 0.5271], ["O", 0.4918, 0.208, 0.3395], ["O", 0.6519, 0.6145, 0.2834], ["Ta", 0.9758, 0.9552, 0.3897], ["Ta", 0.7367, 0.5854, 0.1438], ["La", 0.1733, 0.2497, 0.4681], ["O", 0.4593, 0.6665, 0.8968], ["O", 0.067, 0.6354, 0.5139], ["O", 0.1176, 0.4971, 0.1721], ["Ta", 0.8885, 0.4174, 0.9521], ["O", 0.8323, 0.0358, 0.5027], ["Ta", 0.9814, 0.455, 0.2463], ["Ta", 0.732, 0.8831, 0.2178], ["O", 0.047, 0.435, 0.9415], ["O", 0.2362, 0.9849, 0.1572], ["O", 0.8707, 0.2642, 0.8906], ["O", 0.8552, 0.9749, 0.2644], ["O", 0.0335, 0.3744, 0.3677], ["O", 0.2252, 0.0018, 0.9085], ["O", 0.8816, 0.8145, 0.4381], ["Ta", 0.4758, 0.6788, 0.7304], ["La", 0.2225, 0.3538, 0.0473], ["O", 0.8889, 0.2301, 0.5741], ["O", 0.7382, 0.8091, 0.7826], ["O", 0.3618, 0.2208, 0.5553], ["La", 0.1861, 0.6798, 0.2716], ["O", 0.4509, 0.9833, 0.9487], ["O", 0.3984, 0.6504, 0.1741], ["O", 0.9106, 0.912, 0.6775], ["O", 0.1558, 0.6282, 0.7277], ["Ta", 0.1656, 0.1242, 0.7957], ["O", 0.4675, 0.9977, 0.1995], ["O", 0.6427, 0.8555, 0.3436], ["O", 0.4413, 0.9666, 0.4412], ["O", 0.6321, 0.1313, 0.9307], ["O", 0.5367, 0.5354, 0.4615], ["O", 0.0919, 0.1817, 0.6559], ["Ta", 0.6628, 0.4776, 0.3927], ["O", 0.738, 0.3862, 0.0415], ["Ta", 0.4553, 0.1281, 0.4716], ["O", 0.6867, 0.3405, 0.4861], ["Ta", 0.5289, 0.0713, 0.0619], ["O", 0.2883, 0.6353, 0.4464], ["O", 0.3746, 0.5818, 0.6606], ["O", 0.2928, 0.0631, 0.7103], ["O", 0.5433, 0.7645, 0.6032], ["O", 0.9302, 0.3154, 0.1525], ["Ta", 0.397, 0.9669, 0.7935], ["Ta", 0.7866, 0.1223, 0.8997], ["Ta", 0.9786, 0.1359, 0.1593], ["Ta", 0.909, 0.87, 0.8339], ["O", 0.2819, 0.5428, 0.9851], ["La", 0.4806, 0.7213, 0.4016], ["O", 0.1068, 0.1914, 0.0928], ["O", 0.6127, 0.1995, 0.1453], ["O", 0.8229, 0.1517, 0.0823], ["O", 0.0057, 0.0613, 0.8083], ["O", 0.8505, 0.6675, 0.6271], ["Ta", 0.1466, 0.9237, 0.034], ["O", 0.1719, 0.7705, 0.0741], ["Ta", 0.7608, 0.1961, 0.4773], ["O", 0.007, 0.987, 0.0881]]}, "structure_after_r2scan": {"lattice_angstrom": [[11.499, 0.064, 0.105], [0.064, 11.986, -0.011], [0.105, -0.011, 11.153]], "sites_fractional": [["O", 0.0783, 0.8544, 0.3209], ["Ta", 0.3311, 0.9777, 0.2966], ["O", 0.7895, 0.5565, 0.4719], ["O", 0.8192, 0.9674, 0.9382], ["Ta", 0.4347, 0.5759, 0.0388], ["O", 0.7755, 0.752, 0.1378], ["O", 0.405, 0.1999, 0.0868], ["Ta", 0.7822, 0.6339, 0.7661], ["O", 0.2832, 0.1065, 0.3842], ["O", 0.6221, 0.5793, 0.0483], ["Ta", 0.9162, 0.6598, 0.466], ["O", 0.1943, 0.4337, 0.5705], ["O", 0.8358, 0.49, 0.8235], ["O", 0.8839, 0.6971, 0.889], ["O", 0.7933, 0.4513, 0.2521], ["Ta", 0.9484, 0.0803, 0.6422], ["Ta", 0.2158, 0.5809, 0.588], ["Ta", 0.456, 0.305, 0.209], ["O", 0.6292, 0.5901, 0.7328], ["Ta", 0.7416, 0.3001, 0.1703], ["O", 0.7938, 0.098, 0.7368], ["O", 0.0376, 0.8487, 0.9041], ["O", 0.022, 0.0958, 0.3252], ["La", 0.0979, 0.6356, 0.9264], ["O", 0.3232, 0.8244, 0.3187], ["O", 0.447, 0.4195, 0.0793], ["O", 0.8875, 0.5355, 0.0684], ["O", 0.622, 0.1212, 0.52], ["O", 0.8123, 0.2111, 0.3106], ["O", 0.5327, 0.988, 0.7087], ["O", 0.3102, 0.3426, 0.2653], ["O", 0.6023, 0.3828, 0.2611], ["La", 0.6831, 0.9151, 0.5897], ["O", 0.6489, 0.9736, 0.1056], ["O", 0.3809, 0.8097, 0.7633], ["O", 0.2135, 0.2345, 0.8681], ["O", 0.9436, 0.6121, 0.2984], ["O", 0.0456, 0.9848, 0.5381], ["O", 0.4856, 0.2121, 0.3479], ["O", 0.6533, 0.6141, 0.2894], ["Ta", 0.9746, 0.9485, 0.3919], ["Ta", 0.7433, 0.596, 0.1458], ["La", 0.1851, 0.2712, 0.4543], ["O", 0.4744, 0.6643, 0.9007], ["O", 0.0748, 0.6369, 0.4919], ["O", 0.117, 0.5086, 0.1628], ["Ta", 0.8957, 0.4026, 0.9466], ["O", 0.8344, 0.036, 0.4977], ["Ta", 0.9785, 0.4612, 0.2342], ["Ta", 0.7281, 0.8871, 0.214], ["O", 0.054, 0.4304, 0.934], ["O", 0.2328, 0.9797, 0.157], ["O", 0.8829, 0.2581, 0.8806], ["O", 0.8548, 0.9665, 0.2612], ["O", 0.0282, 0.3799, 0.3589], ["O", 0.2239, 0.9884, 0.8982], ["O", 0.8764, 0.8102, 0.4456], ["Ta", 0.4835, 0.6756, 0.7276], ["La", 0.2293, 0.3548, 0.0371], ["O", 0.8934, 0.2223, 0.5714], ["O", 0.7315, 0.7923, 0.7751], ["O", 0.3604, 0.2255, 0.5679], ["La", 0.1869, 0.6847, 0.2757], ["O", 0.4501, 0.9966, 0.9478], ["O", 0.4001, 0.6467, 0.1801], ["O", 0.8961, 0.9148, 0.6874], ["O", 0.1453, 0.6354, 0.7299], ["Ta", 0.1711, 0.1172, 0.7804], ["O", 0.46, 0.0104, 0.2033], ["O", 0.6429, 0.8578, 0.3488], ["O", 0.4384, 0.9729, 0.4485], ["O", 0.6329, 0.1392, 0.9297], ["O", 0.5326, 0.5304, 0.4674], ["O", 0.0998, 0.1711, 0.6368], ["Ta", 0.6647, 0.4772, 0.4015], ["O", 0.7347, 0.3723, 0.0258], ["Ta", 0.4514, 0.1288, 0.4825], ["O", 0.6985, 0.3393, 0.486], ["Ta", 0.526, 0.0829, 0.0631], ["O", 0.2957, 0.6376, 0.4472], ["O", 0.3721, 0.5852, 0.6694], ["O", 0.2993, 0.0466, 0.6952], ["O", 0.5451, 0.7596, 0.5944], ["O", 0.9268, 0.3259, 0.1352], ["Ta", 0.3995, 0.9592, 0.7907], ["Ta", 0.7899, 0.1244, 0.9047], ["Ta", 0.9797, 0.1502, 0.1719], ["Ta", 0.8852, 0.8571, 0.8411], ["O", 0.2849, 0.5466, 0.9804], ["La", 0.482, 0.7146, 0.3934], ["O", 0.1152, 0.2158, 0.1338], ["O", 0.61, 0.2042, 0.1522], ["O", 0.8253, 0.1571, 0.0825], ["O", 0.013, 0.0653, 0.8061], ["O", 0.8834, 0.657, 0.6399], ["Ta", 0.1413, 0.9243, 0.0303], ["O", 0.1659, 0.7739, 0.0742], ["Ta", 0.7656, 0.1957, 0.4735], ["O", 0.0144, 0.0185, 0.0797]]}, "run_times": ["r²SCAN and HSE06 on the channel's crystal in our DFT code (8 atoms): 44 s on 16 vCPUs (Intel Xeon).", "melt, quench and vibrations of the glass with PET-MAD, 6 runs (99 atoms): 1,501 to 2,446 s each on 4 vCPUs (AMD EPYC).", "r²SCAN relaxation of the glass in our DFT code, 6 runs (99 atoms): 170 to 598 s each on 16 vCPUs (AMD EPYC, Intel Xeon).", "levels of the glass in our DFT code, once with HSE06 and twice with dielectric-dependent PBE0, 6 runs (99 atoms): 294 to 474 s each on 16 vCPUs (AMD EPYC, Intel Xeon).", "melt and quench of the insulator on the channel with PET-MAD, 10 runs (223 atoms): 635 to 1,416 s each on 16 vCPUs (AMD EPYC, Intel Xeon).", "r²SCAN relaxation of the stack in our DFT code, 10 runs (223 atoms): 253 to 836 s each on 16 vCPUs (AMD EPYC, Intel Xeon)."]}